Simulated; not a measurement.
{"formula": "Cu6InO8", "space_group": "Fm-3m", "property": "vacancy", "of": {"defect": "Cu vacancy", "charge": 0}, "method": {"name": "r²SCAN supercell, relaxed in a fixed cell", "program": "dft", "known_error": "In 25 pure metals the vacancy's energy was 0.3 eV from the measured one on average and up to 1.1 eV off; no alloy or metallic compound was checked, and of magnetic compounds only two oxides, whose O vacancies were 0.3 and 0.9 eV too high."}, "notes": ["It is in a ferrimagnetic supercell of 90 atoms that repeats every 11.2 Å.", "In the compound the chemical potential of Cu is at most its element's, and wherever it is lower, the vacancy costs less by as much.", "The remaining notes are on the crystal's structure and ground state.", "Without a U, r²SCAN can turn an insulating oxide or halide with moments into a metal.", "r²SCAN can give a metal moments that are too large, or that the real one lacks, and can choose the wrong order."], "caution": "The crystal's structure or ground state is in some doubt; see the notes after the results.", "structure": {"cell": {"a": 9.143}, "sites": [["Cu", "24d", 0, 0.25, 0.25], ["In", "4a", 0, 0, 0], ["O", "32f", 0.1425, 0.1425, 0.1425]], "relaxed_in": "r²SCAN", "starting_structure": "a calculated one from the Materials Project"}, "values": {"formation_energy_with_its_atom_put_in_its_element_eV": 2.62, "the_same_with_no_atom_moved_eV": 3.46, "element_as": "fcc Cu (space group Fm-3m)", "change_of_net_moment_muB": -2.8}, "ground_state": {"method": "r²SCAN", "program": "dft", "energy_above_hull_meV_per_atom": 15, "magnetic_order": "ferrimagnetic"}, "notes_on_the_results": {"notes": ["A magnetic order or a slight distortion makes its Cu atoms unlike, and this is the cheapest that was calculated.", "Relaxing moves the nearest atoms: 4 O by 0.23 Å outwards on average.", "A learned potential (PET-OMat) gave DFT its first guesses, and found no other low minimum by pushing the atoms around this vacancy. Also relaxed: another Cu, 0.01 eV higher (its largest move is O's 0.25 Å); a third Cu, 0.03 eV higher (its largest move is O's 0.24 Å); a fourth Cu, 0.04 eV higher (its largest move is O's 0.23 Å).", "The remaining notes are on the crystal's structure and ground state.", "In its magnetic order, a distortion strains the crystal by up to 0.2% and shifts atoms by up to 0.03 Å, which is averaged out in the structure that is given."]}, "run_times": {"this_property": ["The learned potential PET-OMat, relaxations of a supercell with a vacancy (89 atoms, 4 defect positions): 1.7 min on 16 vCPUs (AMD EPYC).", "r²SCAN relaxation in a fixed cell, 5 runs (16 k-points, spin-polarised): from 92 s (89 atoms, 5 steps) to 5.1 min (89 atoms, 7 steps) on 16 vCPUs, summing to 17 min.", "r²SCAN single point, 2 runs (15 atoms, spin-polarised): 26 s (96 k-points) and 83 s (810 k-points) on 4 vCPUs (Intel Xeon 6975P-C).", "r²SCAN single point, 8 runs (89 atoms, spin-polarised): from 62 s (16 k-points) to 27 min (135 k-points) on 16 vCPUs (AMD EPYC), summing to 64 min.", "Together these used 22 vCPU-hours.", "Its runs, timed or not, include those on the perfect crystal, but not any shared ones behind its element's energy."]}}